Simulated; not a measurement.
{"formula": "Ba3AlO4", "space_group": "Pnma", "property": "relaxed structure and formation energy", "method": {"name": "r²SCAN", "program": "dft", "known_error": "On oxides and halides in our tests, it missed measured formation enthalpies by 0.07 eV per atom and volumes by 1% on average."}, "notes": ["A learned potential took the relaxation's first steps, and DFT finished it. No distortion of lower symmetry was looked for, except any that an order of spins or orbitals brings, so the crystal may be unstable against one.", "A label such as Ba1 counts that element's sites, in the structure's order.", "The formation energy is relative to bcc Ba, fcc Al and O₂ molecules.", "Our list of phases has no other structure of this formula, so none was compared.", "r²SCAN can choose the wrong magnetic order, or give one to a crystal that really has none."], "structure": {"cell": {"a": 10.507, "b": 8.209, "c": 7.283}, "sites": [["Ba", "4c", 0.0367, 0.25, 0.0956], ["Ba", "8d", 0.1629, 0.0264, 0.604], ["Al", "4c", 0.3951, 0.25, 0.8113], ["O", "4c", 0.2311, 0.25, 0.8701], ["O", "4c", 0.4866, 0.25, 0.0173], ["O", "8d", 0.0721, 0.5664, 0.1962]], "relaxed_in": "r²SCAN", "before_relaxation": {"source": "a calculated one from the Materials Project", "space_group": "Pnma", "cell": {"a": 10.565, "b": 8.252, "c": 7.307}, "sites": [["Ba", "4c", 0.0362, 0.25, 0.0959], ["Ba", "8d", 0.1638, 0.0264, 0.6025], ["Al", "4c", 0.3956, 0.25, 0.8121], ["O", "4c", 0.2325, 0.25, 0.8719], ["O", "4c", 0.4869, 0.25, 0.0173], ["O", "8d", 0.0723, 0.5672, 0.1969]]}}, "values": {"formation_energy_eV_per_atom": -2.891, "energy_above_hull_meV_per_atom": 0, "cohesive_energy_eV_per_atom": 5.52, "band_gap_eV": 1.04, "gap_is_direct": true, "least_direct_gap_eV": 1.04, "density_g_per_cm3": 5.32, "volume_Å3_per_atom": 19.63, "magnetic_order": "antiferromagnetic", "kind_of_order_is_decided_in_this_method": true, "net_moment_μB_per_formula_unit": 0.0, "dimensions_of_bonding": 3, "is_polar": false, "nearest_neighbours_Å": {"Al–O": 1.76, "Ba–O": 2.62}, "neighbours": {"Ba1": "6 O at 2.62 to 2.87 Å", "Ba2": "7 O at 2.75 to 3.21 Å and 1 Al at 3.17 Å", "Al": "4 O (2 at 1.76 and 2 at 1.78 Å) [AlO₄ tetrahedron, angles 107 to 118°]", "O1": "1 Al at 1.78 Å and 5 Ba (1 at 2.62, 2 at 2.76 and 2 at 3.05 Å)", "O2": "1 Al at 1.78 Å and 5 Ba (2 at 2.75, 2 at 2.83 and 1 at 2.87 Å)", "O3": "1 Al at 1.76 Å and 5 Ba at 2.72 to 3.21 Å"}, "shortest_distances_of_other_pairs_Å": {"Ba–Ba": 3.67}, "lowest_mixture_of_other_formulas": [{"formula": "Ba4Al2O7", "space_group": "Cmce", "share_of_atoms": 0.812, "formation_energy_eV_per_atom": -3.105, "structure_is_from": "the Materials Project"}, {"formula": "Ba2O", "space_group": "Ibam", "share_of_atoms": 0.188, "formation_energy_eV_per_atom": -1.86, "structure_is_from": "our own calculations"}], "energy_above_that_mixture_meV_per_atom": -20}, "notes_on_the_results": {"notes": ["The hull is built from a list of measured and predicted phases of these elements, in the same method. Most of those were relaxed by a learned potential and then loosely by DFT, which in a few left the potential's cell as it was. Unlike the crystal, the competing phases and elements weren't searched for opposed orders of spins that no one atom holds, which could lower some of them.", "Each spin is spread over several atoms or lies between them. The spin density's absolute value adds up to 0.78 μB per formula unit, and the moments within atomic spheres, without their signs, to 0.02. The state that counts as parallel spins has a net moment of 0.96 μB per formula unit.", "The band gap is direct, at the zone-boundary point k = (0, 0, 0.5). Here k is in the reciprocal axes of the conventional cell.", "The relaxed crystal is itself among the listed phases, one from the Materials Project, and the Materials Project or the COD lists a sample in its space group. That sample probably holds hydrogen, which this structure lacks."]}, "run_times": {"relaxation_and_ground_state": ["The learned potential PET-MAD, first guess at the structure, which DFT may not use (32 atoms): 21 s on 4 vCPUs (AMD EPYC).", "r²SCAN single point, 5 runs (32 atoms): from 10 s (36 k-points, spin-polarised, light settings) to 62 s (144 k-points, spin-polarised) on 16 vCPUs (AMD EPYC), summing to 2.1 min.", "r²SCAN single point (32 atoms, 36 k-points, light settings): 17 s on 4 vCPUs (AMD EPYC).", "r²SCAN relaxation, 2 runs (32 atoms, 72 k-points, 6 steps): 58 s and 2.2 min (spin-polarised) on 16 vCPUs (AMD EPYC).", "r²SCAN single point, 20 runs (spin-polarised): from 58 s (32 atoms, 24 k-points, light settings) to 21 min (64 atoms, 16 k-points, light settings) on 4 vCPUs (Intel Xeon), summing to 2.2 h.", "r²SCAN single point, 2 runs (32 atoms, 144 k-points, spin-polarised): 2.0 to 2.1 min each on 16 vCPUs (Intel Xeon).", "r²SCAN single point with band energies, 3 runs (32 atoms, 144 k-points, spin-polarised): from 4.7 min (bands at 25 k-points) to 7.6 min (bands at 42 k-points) on 16 vCPUs (Intel Xeon), summing to 19 min.", "Together these used 17 vCPU-hours."]}}